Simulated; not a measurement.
{"formula": "Ce2S3", "space_group": "Pnma", "property": "lattice thermal conductivity", "of": {"temperature_K": 600}, "method": {"name": "the phonons' Boltzmann equation with three-phonon, four-phonon and isotope scattering but none by electrons or spins, and wave-like tunnelling between branches, on forces from r²SCAN", "program": "The DFT code, phono3py 4.13 and FourPhonon 1.3, with our own scripts for the force constants", "known_error": "In our test on six metals, against the lattice's part in published calculations that have the electrons' scattering, three came within 15% and three were about 2 to 4 times too high, and four carbides and nitrides that we checked for their high values were 4 to 9 times too high."}, "notes": ["The conductivity is a mean over directions, for the perfect lattice as it is at 0 K, whether or not that survives to this temperature.", "The force constants were fitted to the forces in 70 randomly displaced supercells, without the long-range forces of Born charges, which need a gap.", "The forces are those of the ferromagnetic state that was calculated, at 0 K. Heat that the spins carry is left out, and so is their scattering of phonons. That scattering would lower the lattice's part, above all where the spins are disordered.", "In r²SCAN the crystal has no gap, or one of under 0.1 eV. Heat that electrons carry, which is most of a good metal's, is left out, and so is their scattering of phonons. In our test, InAs, InSb and black phosphorus, whose calculated gaps are under 0.1 eV, came within 13% of their measured conductivities. Cu, TiC and θ-TaN came within 15% of the lattice's part in published calculations that have that scattering, but W was 4 times as high. Al was about 2 to 3.5 times as high as published even without it. TiN, HfN, TaC and NbC, which were checked for their high values, were 4 to 9 times as high as published lattice parts.", "The strongest bonds set the cubic forces' share, which says little of a loosely held atom.", "The carriers' medians are weighted by the heat that each mode carries, and that of the free path needn't be the product of the other two. These medians follow whichever modes still carry the heat, so more scattering can raise them.", "Branches are counted from the lowest at each wavevector.", "The phonons' mesh has 315 wavevectors, and a listed mode's share of the heat is that of all its equivalent wavevectors together. The modes nearest Γ also stand for the longer waves that the mesh misses, so their shares, and those of the lowest frequencies, depend on the mesh.", "Tunnelling between branches is in the conductivity, and is left out of the shares of the heat and of the medians.", "An element's sites are numbered in the order in which the structure lists them.", "The heat capacity and the diffusivity too are the vibrations' alone.", "The supercells' electrons are smeared by 0.2 eV, which weakens any anomaly that comes from the Fermi surface.", "Wavevectors q are in the reciprocal axes of the conventional cell.", "The remaining notes are on the crystal's structure and ground state.", "r²SCAN leaves the 4f electron of trivalent Ce at the Fermi level, which can make an insulator a metal. A partly filled 4f shell has several states in r²SCAN, and a calculation can end in one that is up to 0.1 eV per atom above the lowest.", "r²SCAN can give a metal moments that are too large, or that the real one lacks, and can choose the wrong order."], "caution": "Some of these results are doubtful; see the notes after them.", "structure": {"cell": {"a": 7.572, "b": 4.098, "c": 15.665}, "sites": [["Ce", "4c", 0.1375, 0.25, 0.2074], ["Ce", "4c", 0.2631, 0.25, 0.9577], ["S", "4c", 0.0123, 0.25, 0.392], ["S", "4c", 0.1507, 0.25, 0.7803], ["S", "4c", 0.3732, 0.25, 0.5682]], "relaxed_in": "r²SCAN", "starting_structure": "a measured one from the Crystallography Open Database"}, "values": {"conductivity_W_per_m_K": 1.3, "conductivity_by_axis_W_per_m_K": {"a": 1.1, "b": 1.7, "c": 0.98}, "isotopically_pure_conductivity_W_per_m_K": 1.3, "conductivity_in_100_nm_grains_W_per_m_K": 1.1, "conductivity_by_axis_within_one_100_nm_grain_W_per_m_K": {"a": 0.93, "b": 1.5, "c": 0.85}, "frequency_below_which_heat_is_carried_in_100_nm_grains_cm-1": {"50%": 57, "90%": 132}, "percent_of_heat_by_the_lowest_three_branches_in_100_nm_grains": 42, "lattice_thermal_diffusivity_mm2_per_s": 0.75, "isochoric_heat_capacity_MJ_per_m3_K": 1.68, "heat_carriers": {"median_free_path_nm": 8.6, "median_speed_km_per_s": 2.4, "median_lifetime_ps": 3.5, "percent_of_heat_capacity_that_carries_half_the_heat": 1.3}, "frequency_below_which_heat_is_carried_cm-1": {"50%": 51, "90%": 127}, "percent_of_heat_by_frequency_cm-1": {"0 to 20": 11, "20 to 40": 26, "40 to 60": 21, "60 to 80": 12, "80 to 100": 11, "100 to 120": 8, "120 to 140": 5, "140 to 160": 1, "160 to 180": 1, "180 to 200": 1, "over 200": 4}, "percent_of_heat_by_branch": {"1": 18, "2": 18, "3": 12, "4": 5, "5": 9, "6": 2, "7 to 60": 36}, "modes_that_carry_the_most_heat": [{"branch": 3, "at": "q = (0, 1/15, 0)", "equivalent_wavevectors": 2, "frequency_cm-1": 26, "speed_km_per_s": 4.7, "lifetime_ps": 20, "percent_of_heat": 3.5}, {"branch": 5, "at": "q = (1/7, 1/15, 1/3)", "equivalent_wavevectors": 8, "frequency_cm-1": 51, "speed_km_per_s": 4.0, "lifetime_ps": 5.3, "percent_of_heat": 2.7}, {"branch": 5, "at": "q = (1/7, 0, 1/3)", "equivalent_wavevectors": 4, "frequency_cm-1": 44, "speed_km_per_s": 4.0, "lifetime_ps": 8.7, "percent_of_heat": 2.6}, {"branch": 3, "at": "q = (1/7, 1/15, 0)", "equivalent_wavevectors": 4, "frequency_cm-1": 39, "speed_km_per_s": 4.5, "lifetime_ps": 7.4, "percent_of_heat": 2.5}, {"branch": 2, "at": "q = (1/7, 1/15, 1/3)", "equivalent_wavevectors": 8, "frequency_cm-1": 29, "speed_km_per_s": 2.6, "lifetime_ps": 8.1, "percent_of_heat": 1.8}, {"branch": 1, "at": "q = (0, 1/15, 0)", "equivalent_wavevectors": 2, "frequency_cm-1": 14, "speed_km_per_s": 2.6, "lifetime_ps": 31, "percent_of_heat": 1.7}, {"branch": 3, "at": "q = (1/7, 0, 0)", "equivalent_wavevectors": 2, "frequency_cm-1": 26, "speed_km_per_s": 3.9, "lifetime_ps": 11, "percent_of_heat": 1.7}, {"branch": 1, "at": "q = (1/7, 1/15, 0)", "equivalent_wavevectors": 4, "frequency_cm-1": 19, "speed_km_per_s": 2.4, "lifetime_ps": 18, "percent_of_heat": 1.6}], "heat_capacity_weighted_anharmonic_linewidth_percent_of_frequency": 4.3, "cubic_forces_at_classical_thermal_displacements_percent_of_harmonic": 23, "four_phonon_percent_of_heat_carrying_phonons_scattering": 10, "tunnelling_percent_of_conductivity": 19}, "ground_state": {"method": "r²SCAN", "program": "dft", "energy_above_hull_meV_per_atom": 0, "magnetic_order": "ferromagnetic", "kind_of_order_is_decided_in_this_method": false}, "notes_on_the_results": {"notes": ["The conductivity would be 10% higher without four-phonon scattering, and 1% lower in the relaxation-time approximation.", "Our own correction for the longest sound waves, which phono3py's mesh samples poorly, gives 10% of the conductivity.", "The grains' walls are taken to scatter every phonon. The conductivity in grains includes 0.24 W/(m K) of tunnelling, which was calculated again with the walls' scattering added to the modes' widths. The values by axis within one grain include tunnelling.", "Tunnelling isn't calculated again for the mean values without four-phonon scattering and with one isotope of each element, but is held at 0.24 W/(m K).", "By the fitted force constants, the lowest optical mode at Γ is 43 cm⁻¹, moving the atoms mostly along a, with 89% of its kinetic energy on Ce (82% on Ce1) and 11% on S; and the lowest mode of the waves that double the cell, at q = (0, 0, 1/2), is 27 cm⁻¹, moving the atoms mostly along a, with 78% of its kinetic energy on Ce (45% on Ce1 and 33% on Ce2) and 22% on S. Under 40 cm⁻¹ the fit can be off by tens of cm⁻¹, and can hide a weak instability. A mode can be low because its atoms are heavy, so these shares needn't show which atom is held most loosely.", "At 600 K its phonons are strongly damped. Heat then also shifts their frequencies, which is left out, and can change the value by a third or more.", "The fitted force constants give no imaginary phonon.", "Its stability wasn't tested further by a spectrum from frozen waves.", "The remaining notes are on the crystal's structure and ground state.", "Learned potentials relaxed some other structures of this formula and put them higher, and DFT didn't calculate them, so one may still be lower.", "The magnetic order is undecided, since the lowest states are too close to rank with confidence.", "The ground state's bands, in r²SCAN, touch or overlap only slightly, and that functional can close a real gap."]}, "run_times": {"this_property": ["Drawing of randomly displaced supercells: 2 s on 4 vCPUs (AMD EPYC).", "r²SCAN single point, 71 runs (spin-polarised): from 7.1 min (60 atoms, 18 k-points) to 39 min (100 atoms, 16 k-points) on 16 vCPUs, summing to 19 h.", "r²SCAN single point, 3 runs (100 atoms, 16 k-points, spin-polarised): 11 to 15 min each on 32 vCPUs (AMD EPYC), summing to 41 min.", "phono3py and FourPhonon, phonon Boltzmann transport with three-phonon scattering and randomly sampled four-phonon processes, after a fit of force constants to given forces (20 atoms, 315 three-phonon q-points): 2.7 min on 16 vCPUs (Intel Xeon).", "Together these used 334 vCPU-hours."]}}